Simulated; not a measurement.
{"series": "Bi adatoms on Si(111), with different endings", "what_changes": "the surface's ending", "about": "These values are gathered from the members' own records, and the series may have further members that aren't given here. A pair of members is compared in the methods that have both. The methods disagree on it if two put it in opposite orders, each by more than any stated margin, and it's otherwise too close to tell if one is within that margin. Signs are counted likewise. A percentage is null where the mean size is within the margin. Agreement between methods doesn't show that they're right.", "quantities": [{"quantity": "adsorption energy, in eV", "methods_and_checks": ["Plane-wave PAW in the DFT code. Sites and paths were searched on a learned potential that was corrected to each member's first method, and were converged in every semilocal one, while any hybrid's values are single points. An adsorption energy is from the clean slab and the free atom, and is negative where the atom binds. Against 26 measured adsorption energies of metal atoms, nearly all on metals, r²SCAN+rVV10's median error is 26% (0.53 eV; always guessing the measured median gives 15%), and it binds too strongly in 21. That misses our mark of 10%."], "members": [{"member": "Si(111), with one CH₃ on each top Si atom", "note": "Its own record lists a doubt. The search's lowest site opens no bond of the surface's caps. A separate start, with the atom inside one of the surface's bonds to H, ended with one C–H bond open, 0.41 eV higher in r²SCAN+rVV10. That is only a local minimum, and other such structures, which can be far lower, weren't sought.", "r²SCAN+rVV10": -0.16, "rev-vdW-DF2": -0.159, "PBEsol": -0.049, "HSE06+D3(BJ)": -0.234}, {"member": "Si(111), with one Cl on each top Si atom", "note": "Its own record lists a doubt, and the adatom is only metastable on the surface. A rearranged structure has an adsorption energy of -1.08 eV in r²SCAN+rVV10.", "r²SCAN+rVV10": -0.162, "rev-vdW-DF2": -0.183, "PBEsol": -0.077, "HSE06+D3(BJ)": -0.242}, {"member": "Si(111), with one F on each top Si atom", "note": "Its own record lists a doubt, and the adatom is only metastable on the surface. A rearranged structure has an adsorption energy of -0.56 eV in r²SCAN+rVV10.", "r²SCAN+rVV10": -0.141, "rev-vdW-DF2": -0.191, "PBEsol": -0.061, "HSE06+D3(BJ)": -0.218}, {"member": "Si(111), with one H on each top Si atom", "note": "Its own record lists a doubt. Its lowest site has opened a bond of the surface's caps.", "r²SCAN+rVV10": -1.094, "rev-vdW-DF2": -1.311, "PBEsol": -1.34, "HSE06+D3(BJ)": -1.336}], "agreement": {"margin": 0.02, "all methods": {"on_each_member's_sign": {"agree": 4, "disagree": 0}, "on_each_pair's_order": {"agree": 3, "disagree": 0, "too_close_to_tell": 3}}, "rev-vdW-DF2 against r²SCAN+rVV10": {"on_each_member's_sign": {"agree": 4, "disagree": 0}, "on_each_pair's_order": {"agree": 3, "disagree": 0, "too_close_to_tell": 3}, "mean_difference": -0.0717, "mean_absolute_difference_as_percent_of_the_mean_size": 18.6, "mean_absolute_difference_in_changes_between_members_as_percent_of_their_mean_size": 23.9}, "PBEsol against r²SCAN+rVV10": {"on_each_member's_sign": {"agree": 4, "disagree": 0}, "on_each_pair's_order": {"agree": 3, "disagree": 0, "too_close_to_tell": 3}, "mean_difference": 0.0075, "mean_absolute_difference_as_percent_of_the_mean_size": 33.5, "mean_absolute_difference_in_changes_between_members_as_percent_of_their_mean_size": 37.6}, "HSE06+D3(BJ) against r²SCAN+rVV10": {"on_each_member's_sign": {"agree": 4, "disagree": 0}, "on_each_pair's_order": {"agree": 4, "disagree": 0, "too_close_to_tell": 2}, "mean_difference": -0.118, "mean_absolute_difference_as_percent_of_the_mean_size": 30.4, "mean_absolute_difference_in_changes_between_members_as_percent_of_their_mean_size": 17.7}}}, {"quantity": "barrier for hopping, in the easiest direction, in eV", "methods_and_checks": ["Plane-wave PAW in the DFT code. Sites and paths were searched on a learned potential that was corrected to each member's first method, and were converged in every semilocal one, while any hybrid's values are single points. A barrier for hopping is the highest saddle on the lowest route that was found from the adatom's lowest site to a copy of it, less that site's energy. On flat faces, mostly of metals, r²SCAN+rVV10's barriers have a median error of 26% against 87 measurements, which misses our mark of 20%. Only 9 of them weren't on metals."], "members": [{"member": "Si(111), with one Cl on each top Si atom", "note": "Its own record lists a doubt, and the adatom is only metastable on the surface. A rearranged structure has an adsorption energy of -1.08 eV in r²SCAN+rVV10.", "r²SCAN+rVV10": 0.008, "rev-vdW-DF2": 0.008, "PBEsol": 0.008}, {"member": "Si(111), with one F on each top Si atom", "note": "Its own record lists a doubt, and the adatom is only metastable on the surface. A rearranged structure has an adsorption energy of -0.56 eV in r²SCAN+rVV10.", "r²SCAN+rVV10": 0.01, "rev-vdW-DF2": 0.013, "PBEsol": 0.004, "HSE06": 0.001}, {"member": "Si(111), with one H on each top Si atom", "note": "Its own record lists a doubt. Its lowest site has opened a bond of the surface's caps.", "rev-vdW-DF2": 1.104, "PBEsol": 1.044}], "agreement": {"margin": 0.02, "all methods": {"on_each_member's_sign": {"agree": 1, "disagree": 0, "too_close_to_tell": 2}, "on_each_pair's_order": {"agree": 2, "disagree": 0, "too_close_to_tell": 1}}, "PBEsol against rev-vdW-DF2": {"on_each_member's_sign": {"agree": 1, "disagree": 0, "too_close_to_tell": 2}, "on_each_pair's_order": {"agree": 2, "disagree": 0, "too_close_to_tell": 1}, "mean_difference": -0.023, "mean_absolute_difference_as_percent_of_the_mean_size": 6.1, "mean_absolute_difference_in_changes_between_members_as_percent_of_their_mean_size": 5.5}, "r²SCAN+rVV10 against rev-vdW-DF2": {"on_each_member's_sign": {"agree": 0, "disagree": 0, "too_close_to_tell": 2}, "on_each_pair's_order": {"agree": 0, "disagree": 0, "too_close_to_tell": 1}, "mean_difference": -0.0015, "mean_absolute_difference_as_percent_of_the_mean_size": null, "mean_absolute_difference_in_changes_between_members_as_percent_of_their_mean_size": null}}}]}